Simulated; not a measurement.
{"formula": "Na2BaPuBr8", "space_group": "P2/m", "property": "magnetic ground state among collinear orders", "method": {"name": "r²SCAN+rVV10", "program": "dft", "known_error": "On compounds of Ce, Yb and the actinides in our tests, it told rightly whether a magnet has a net moment or is an antiferromagnet in 29 of 41, and gave moments to 30 of 43 that have no magnetic order."}, "notes": ["The moments are spins alone, and a site's is that within a sphere whose radius is about 0.4 of its atom's shortest bond.", "A label such as Br2 counts that element's sites, in the structure's order.", "The values with spin–orbit coupling rest on a further run, with no atom moved and the spins started along c. All the others leave it out. A small change in an actinide's spin doesn't show that the coupling matters little.", "A partly filled 5f shell has several states in r²SCAN, and a calculation can end in one that is up to 0.1 eV per atom above the lowest, with another gap and another ranking of the magnetic orders.", "The moments on plutonium are the spins alone, without the orbital moment, which opposes the spin and is usually as large or larger. The real moments on plutonium, and their order, may be quite different, or they may vanish.", "r²SCAN puts the filled 5f levels of plutonium too high and the empty ones too low, so the real gap may be much wider than r²SCAN's, as it was by 1.5 to 2 eV in our tests of three dioxides."], "caution": "Some of these results are doubtful; see the notes after them.", "values": {"magnetic_order": "ferromagnetic", "kind_of_order_is_decided_in_this_method": false, "net_moment_μB_per_formula_unit": 4.0, "magnetisation_T": 0.11, "site_moments_μB": {"Pu": 4.03, "Br2": -0.04, "Br3": -0.03}, "with_spin_orbit": {"sizes_of_spin_moments_μB": {"Pu": 3.83}, "net_spin_moment_μB_per_formula_unit": 3.88}, "without_it_on_the_same_k_points": {"sizes_of_spin_moments_μB": {"Pu": 4.03}, "net_spin_moment_μB_per_formula_unit": 4.0}, "list_of_orders": [{"order": "spins opposed in none of the Pu–Pu pairs at 6.67 Å, none at 6.80 Å and all at 9.24 Å", "energy_meV_per_magnetic_atom": -0.1}, {"order": "spins opposed in none of the Pu–Pu pairs at 6.67 Å, all at 6.80 Å and all at 9.24 Å", "energy_meV_per_magnetic_atom": 0.0}, {"order": "parallel spins", "energy_meV_per_magnetic_atom": 0}, {"order": "spins opposed in all of the Pu–Pu pairs at 6.67 Å, all at 6.80 Å and all at 9.24 Å", "energy_meV_per_magnetic_atom": 0.0}]}, "structure": {"cell": {"a": 6.825, "b": 9.123, "c": 6.674, "beta": 91.29}, "sites": [["Na", "2i", 0, 0.2422, 0], ["Ba", "1g", 0.5, 0, 0.5], ["Pu", "1h", 0.5, 0.5, 0.5], ["Br", "2m", 0.2423, 0, 0.1154], ["Br", "2n", 0.2562, 0.5, 0.1656], ["Br", "4o", 0.2544, 0.2869, 0.6495]], "relaxed_in": "r²SCAN+rVV10", "starting_structure": "a calculated one from the Alexandria database"}, "ground_state": {"method": "r²SCAN+rVV10", "program": "dft", "energy_above_hull_meV_per_atom": 74}, "notes_on_the_results": {"notes": ["By their coarse meshes of k-points, the list's energies can be several meV off.", "The lowest orders that were compared lie within 1 meV per magnetic atom of each other, so in this method the crystal would order only below about 10 K, if at all, unless other pairs of spins couple more strongly.", "The magnetic order is undecided, since the lowest states are too close to rank with confidence. One of them has opposed spins and no net moment, and the values are for another.", "This is the lowest state found from eight collinear starts. The list's distances and energies, per Pu, are from rougher runs with fewer k-points, on the structure to which parallel spins first relaxed. With the two compared states relaxed and with the full k-points, the best other state lies within 0.1 meV per Pu of it. The list leaves out further states, from +0.1 up."]}}